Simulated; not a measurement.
{"material": "amorphous Hf₈₇Lu₁₃ oxynitride with 31% N", "family": "amorphous high-κ oxides", "design": {"base": "Hf", "second": "Lu", "second_percent": 13, "third": null, "third_percent": 0, "fourth": null, "fourth_percent": 0, "nitrogen": 31}, "nominal_atomic_percent": {"Hf": 32.52, "Lu": 4.86, "N": 19.41, "O": 43.21}, "method": "One cell of this glass, which learned potentials quenched from the melt and DFT then relaxed. One cell's values scatter about the glass's. Springs kept the hot anions from pairing. So fast a quench leaves more disorder than a real glass has, and the composition may really crystallise or unmix. VASP then calculated the cells in r²SCAN+rVV10 at one k-point, without spin. A cell counts as relaxed if no force is over 0.15 eV/Å. A learned potential proposes how the ions follow a strain or a field, and directions in which it slides are pinned. That can leave one cell's modulus a fifth too high. The moduli are Voigt's averages, an upper bound. Neighbours are counted within 1.32 times the cation's usual distance to its three nearest anions, and their means are over the cations. The mean bond length averages each kind of bond's median. The formation energy is from the elements' crystals and molecules, whose runs had their own cutoff and k-meshes, with no correction. The electrons' responses are plain r²SCAN's. The spectrum is of independent electrons on a finer mesh, with the empty bands raised by HSE06's shift. Tauc's line is fitted where α is 30,000 to 200,000 per cm, and no gap is given where it ends well below the cells' lowest transitions. The index is at 633 nm, from ε∞ in a finite field, with that spectrum's dispersion.", "check_against_measurements": {"summary": "Against measurements on dense films and bulk glasses of oxides and oxynitrides, this method's mean error, and its root-mean-square error in a change, were: density 1% low and 5% (45 cases); Young's modulus 18% low and 21% (29 cases); index 1% high and 3% (34 cases); dielectric constant κ 3% low and 37% (76 cases); Tauc gap 13% low and 23% (31 cases, and 1 with no value). Over amorphous materials of all sorts, they were 1% high and 2% for 50 bond lengths, and 1% high and 13% for 53 coordination numbers. No formation energy or thermal conductivity was compared.", "properties": {"density": {"bar": "met", "least_change_taken_as_resolved": "12%"}, "Young's modulus": {"bar": "missed, with an error in a change of 21% (23% among films), against a bar of 11% and 64% for predicting no change", "least_change_taken_as_resolved": "26%"}, "refractive index": {"bar": "missed, with an error in a change of 4.1% among films, against a bar of 3.5% and 19% for predicting no change", "least_change_taken_as_resolved": "7%"}, "dielectric constant κ": {"bar": "missed, with an error in a change of 37% (45% among films), against a bar of 15% and 90% for predicting no change", "least_change_taken_as_resolved": "57%"}, "Tauc gap": {"bar": "missed, with an error in a change of 23%, against a bar of 9% and 39% for predicting no change", "least_change_taken_as_resolved": "26%"}, "mean bond length": {"bar": "missed, with an error in a change of 2.7% among films, against a bar of 2% and 22% for predicting no change", "least_change_taken_as_resolved": "4%"}, "mean coordination number": {"bar": "missed, with an error in a change of 13% (15% among films), against a bar of 10% and 69% for predicting no change", "least_change_taken_as_resolved": "17%"}}}, "atoms_in_the_cell": {"Hf": 32, "Lu": 5, "N": 19, "O": 43}, "density_g_per_cm3": 9.845, "youngs_modulus_gpa": 169.711, "mean_coordination": 6.0, "mean_bond_length_angstrom": 2.135, "formation_energy_ev_per_atom": -3.116, "bulk_modulus_gpa": 162.216, "shear_modulus_gpa": 64.011, "failures": [], "structure_from_the_learned_potential": {"cubic_cell_side_angstrom": 10.85, "positions_angstrom": {"Hf": [[5.2, 1.893, 4.052], [7.435, 10.062, 4.419], [6.125, 5.321, 8.492], [2.701, 9.727, 0.551], [9.281, 5.601, 4.67], [8.229, 2.25, 3.858], [0.968, 10.723, 7.252], [4.375, 1.817, 9.525], [5.764, 10.717, 1.599], [4.327, 5.134, 0.959], [2.823, 4.702, 3.979], [2.766, 10.074, 3.844], [7.27, 5.041, 2.398], [7.624, 10.788, 9.701], [10.397, 1.47, 10.371], [9.563, 5.219, 10.206], [6.779, 2.132, 7.289], [8.802, 8.149, 7.661], [7.283, 2.95, 10.451], [3.083, 7.22, 9.534], [10.72, 8.891, 10.056], [4.673, 10.137, 6.71], [5.85, 8.326, 9.231], [1.87, 3.784, 9.799], [3.297, 2.116, 6.577], [10.157, 2.654, 7.346], [3.42, 6.885, 6.283], [0.342, 5.751, 7.31], [10.577, 10.425, 1.978], [2.779, 2.199, 1.615], [5.885, 4.837, 5.221], [10.542, 3.564, 1.821]], "Lu": [[7.992, 8.162, 1.021], [5.111, 7.851, 3.438], [0.927, 7.048, 1.868], [10.478, 8.658, 4.752], [0.542, 1.648, 4.38]], "N": [[1.074, 2.584, 0.449], [6.224, 1.145, 10.725], [3.947, 9.426, 2.252], [7.325, 6.083, 4.307], [9.119, 4.129, 3.231], [4.98, 1.224, 7.566], [2.942, 2.865, 8.437], [1.624, 7.999, 10.729], [4.099, 3.412, 5.205], [8.279, 1.723, 8.644], [6.538, 3.489, 3.762], [9.222, 3.212, 0.279], [8.564, 8.859, 9.582], [6.952, 0.777, 3.028], [0.078, 4.197, 8.719], [3.822, 0.536, 5.109], [0.699, 10.544, 0.115], [0.101, 1.186, 8.488], [5.098, 6.415, 9.91]], "O": [[1.375, 3.353, 3.238], [9.008, 0.19, 0.396], [0.021, 9.113, 7.943], [7.014, 4.046, 6.709], [2.694, 5.489, 10.49], [2.081, 6.697, 7.883], [0.116, 5.299, 0.884], [4.336, 8.208, 7.667], [9.473, 1.901, 5.48], [9.965, 1.551, 2.701], [1.212, 2.063, 6.336], [10.052, 8.492, 1.138], [10.444, 6.799, 3.614], [7.875, 4.698, 9.32], [4.33, 6.113, 4.556], [3.887, 3.739, 2.496], [5.795, 3.306, 8.984], [1.66, 0.649, 2.678], [10.172, 4.418, 6.129], [0.853, 10.425, 5.21], [5.633, 6.323, 2.02], [6.877, 1.183, 5.463], [9.941, 7.013, 6.245], [9.272, 9.787, 3.456], [2.837, 10.584, 7.612], [1.07, 9.048, 2.902], [4.396, 1.204, 2.384], [6.418, 9.342, 0.098], [3.746, 3.261, 0.09], [1.853, 5.655, 5.603], [2.771, 6.016, 2.372], [6.801, 9.006, 2.686], [8.668, 9.33, 5.988], [8.333, 6.091, 0.894], [6.218, 4.093, 0.877], [3.341, 0.728, 0.094], [4.84, 5.593, 6.973], [5.803, 9.198, 5.195], [10.084, 6.739, 8.849], [6.41, 9.947, 8.108], [4.006, 9.006, 10.05], [7.079, 7.098, 7.948], [3.178, 8.515, 5.099]]}}, "structure_relaxed_by_dft": {"cubic_cell_side_angstrom": 10.835, "positions_angstrom": {"Hf": [[5.095, 2.013, 3.963], [7.384, 10.08, 4.411], [6.136, 5.303, 8.466], [2.704, 9.679, 0.497], [9.321, 5.597, 4.652], [8.176, 2.251, 3.855], [0.972, 10.727, 7.233], [4.373, 1.829, 9.537], [5.689, 10.705, 1.571], [4.378, 5.145, 0.897], [2.873, 4.647, 3.999], [2.81, 10.144, 3.779], [7.287, 5.069, 2.385], [7.594, 10.781, 9.682], [10.397, 1.443, 10.358], [9.563, 5.239, 10.2], [6.743, 2.133, 7.254], [8.781, 8.16, 7.614], [7.294, 2.955, 10.428], [3.12, 7.218, 9.453], [10.697, 8.844, 10.007], [4.645, 10.124, 6.719], [5.897, 8.304, 9.218], [1.848, 3.795, 9.829], [3.286, 2.142, 6.596], [10.107, 2.677, 7.354], [3.412, 6.903, 6.239], [0.35, 5.757, 7.3], [10.573, 10.404, 1.97], [2.758, 2.152, 1.639], [5.933, 4.902, 5.238], [10.532, 3.555, 1.835]], "Lu": [[8.009, 8.211, 1.066], [5.085, 7.848, 3.421], [1.008, 7.03, 1.842], [10.467, 8.657, 4.716], [0.504, 1.655, 4.402]], "N": [[1.076, 2.548, 0.468], [6.206, 1.15, 10.722], [3.881, 9.28, 2.185], [7.359, 6.138, 4.288], [9.108, 4.124, 3.226], [4.96, 1.22, 7.591], [2.905, 2.824, 8.492], [1.642, 7.968, 10.656], [4.139, 3.457, 5.297], [8.222, 1.748, 8.635], [6.548, 3.535, 3.809], [9.222, 3.214, 0.284], [8.51, 8.83, 9.566], [6.831, 0.848, 2.998], [0.079, 4.212, 8.711], [3.787, 0.592, 5.159], [0.701, 10.514, 0.098], [0.042, 1.177, 8.467], [5.137, 6.389, 9.927]], "O": [[1.399, 3.331, 3.239], [8.991, 0.16, 0.391], [10.802, 9.128, 7.894], [7.028, 4.073, 6.735], [2.738, 5.499, 10.419], [2.06, 6.753, 7.817], [0.155, 5.277, 0.868], [4.346, 8.176, 7.656], [9.425, 1.95, 5.49], [9.913, 1.55, 2.697], [1.188, 2.052, 6.368], [10.096, 8.441, 1.108], [10.501, 6.763, 3.584], [7.876, 4.701, 9.331], [4.333, 6.102, 4.535], [4.001, 3.499, 2.651], [5.772, 3.311, 8.98], [1.572, 0.641, 2.685], [10.193, 4.417, 6.111], [0.845, 10.428, 5.196], [5.643, 6.303, 2.024], [6.898, 1.154, 5.457], [9.933, 7.014, 6.225], [9.199, 9.729, 3.375], [2.82, 10.501, 7.658], [1.079, 9.036, 2.902], [4.166, 0.939, 2.549], [6.405, 9.355, 0.09], [3.713, 3.268, 0.169], [1.874, 5.611, 5.578], [2.839, 5.845, 2.297], [6.726, 9.072, 2.664], [8.637, 9.337, 5.939], [8.341, 6.121, 0.898], [6.224, 4.065, 0.903], [3.401, 0.709, 0.144], [4.828, 5.63, 6.972], [5.769, 9.204, 5.178], [10.079, 6.758, 8.844], [6.409, 9.931, 8.079], [4.039, 8.979, 10.013], [7.082, 7.069, 7.911], [3.176, 8.542, 5.057]]}}, "run_times": ["melt and quench on the learned potential PET-MAD-S 1.6 (with VASP's single points, to correct its pressure), 6 runs (96 to 102 atoms): 4,231 to 6,561 s each on 4 vCPUs (Intel Xeon).", "r²SCAN+rVV10 relaxation in VASP, 6 runs (96 to 102 atoms): 1,178 to 6,562 s each on 16 vCPUs (AMD EPYC, Intel Xeon).", "r²SCAN response to a field in VASP, 3 runs (99 to 102 atoms): 1,319 to 6,287 s each on 16 vCPUs (AMD EPYC, Intel Xeon).", "r²SCAN+rVV10 force constants in VASP, 3 runs (99 to 102 atoms): 762 to 1,410 s each on 16 vCPUs (AMD EPYC, Intel Xeon).", "r²SCAN+rVV10 elastic constants in VASP, 5 runs (96 to 102 atoms): 1,062 to 2,000 s each on 16 vCPUs (AMD EPYC, Intel Xeon).", "HSE06 levels in VASP, 3 runs (99 to 102 atoms): 432 to 490 s each on 16 vCPUs (AMD EPYC).", "r²SCAN optical spectrum in VASP, 3 runs (99 to 102 atoms): 618 to 1,113 s each on 16 vCPUs (AMD EPYC, Intel Xeon)."]}